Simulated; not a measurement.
{"formula": "Ir2Cu2Zn5", "space_group": "P-1", "property": "plasma frequency and Fermi velocity", "method": {"name": "r²SCAN", "program": "The DFT code and BoltzTraP2 26.3.1", "known_error": "In our tests on 28 metals, its plasma frequencies missed the measured ones by 13% in the median and were mostly too high, most of all in the magnets Fe and FeSn, at 1.7 and 2.6 times the measured."}, "notes": ["BoltzTraP2 interpolated the bands from 946 irreducible k-points. The sums over the Fermi surface are at 300 K, without spin–orbit coupling. The plasma frequency is Drude's, unscreened. All electrons are taken to have one mean free path λ, which isn't calculated. Correlations that make electrons heavier are left out."], "values": {"plasma_frequency_eV": 4.81, "rms_fermi_velocity_1e5_m_per_s": 6.57, "resistivity_times_mean_free_path_1e-16_ohm_m2": 14.7, "lowest_plasma_frequency_eV": 3.55, "highest_plasma_frequency_eV": 5.49, "resistivity_times_mean_free_path_along_best_axis_1e-16_ohm_m2": 11.9, "resistivity_times_mean_free_path_along_worst_axis_1e-16_ohm_m2": 23.2}, "structure": {"cell": {"a": 4.531, "b": 4.586, "c": 6.805, "alpha": 74.34, "beta": 81.45, "gamma": 60.81}, "sites": [["Ir", "2i", 0.3014, 0.5699, 0.3268], ["Cu", "2i", 0.3348, 0.3335, 1.0002], ["Zn", "1a", 0, 0, 0], ["Zn", "2i", 0.0276, 0.762, 0.672], ["Zn", "2i", 0.362, 0.1046, 0.6705]], "relaxed_in": "r²SCAN", "starting_structure": "a calculated one from the Alexandria database"}, "ground_state": {"method": "r²SCAN", "program": "dft", "energy_above_hull_meV_per_atom": 51, "magnetic_order": "none"}, "notes_on_the_results": {"notes": ["The plasma frequency is 5.49 eV at 10° from b, 5.16 at 12° from the normal to the bc plane and 3.55 at 12° from c, with a root mean square of 4.81. On their own k-mesh, these sums have 0.27 states per eV and atom at the Fermi level.", "The resistivity times λ is 11.9 × 10⁻¹⁶ Ω m² at 14° from the normal to the ac plane, 13.0 at 16° from a and 23.2 at 11° from c, with a harmonic mean of 14.7."]}, "run_times": {"this_property": ["r²SCAN single point with band energies, 3 runs (9 atoms, 432 k-points): from 14 s (bands at 304 k-points) to 20 s (bands at 946 k-points) on 16 vCPUs (AMD EPYC), summing to 51 s.", "BoltzTraP2, band interpolation and Boltzmann transport, 2 runs (9 atoms, 5 bands): 8 s (304 irreducible k-points) and 10 s (946 irreducible k-points) on 4 vCPUs (Intel Xeon).", "Together these used 15 vCPU-minutes."]}}